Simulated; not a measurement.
{"formula": "SrAg(SeO3)2", "space_group": "C2/c", "property": "magnetic ordering temperature, exchange couplings and magnons", "method": {"name": "r²SCAN fit to collinear orders' energies, with a classical Monte Carlo", "program": "The DFT code and UppASD 6.0.2", "known_error": "Our tests had too few crystals with such spins to give its error."}, "notes": ["The couplings are from the energies of collinear orders, with the relaxed crystal held. 14 runs were made, in cells of up to 40 atoms. The k-meshes have 30 to 60 points.", "The Curie–Weiss temperature is much rougher than an ordering temperature, and can have the wrong sign where couplings compete.", "A coupling's neighbours are the number of such pairs that an atom of its first site has, on average.", "With the same couplings, quantum spins S would have mean-field and Curie–Weiss temperatures (S + 1)/S times as large as these classical ones.", "The remaining notes are on the crystal's structure and ground state.", "r²SCAN can choose the wrong magnetic order, or give one to a crystal that really has none."], "caution": "Some of these results are doubtful; see the notes after them.", "structure": {"cell": {"a": 7.961, "b": 5.351, "c": 15.417, "beta": 90.88}, "sites": [["Ag", "4a", 0, 0, 0], ["Sr", "4e", 0, 0.0598, 0.25], ["Se", "8f", 0.1372, 0.4977, 0.1019], ["O", "8f", 0.0367, 0.2206, 0.614], ["O", "8f", 0.0336, 0.299, 0.4087], ["O", "8f", 0.1964, 0.4362, 0.204]], "relaxed_in": "r²SCAN", "starting_structure": "a calculated one from the Open Quantum Materials Database"}, "values": {"neel_temperature_K": null, "mean_field_temperature_K": 59, "curie_weiss_temperature_K": -60, "model_keeps_the_order": true, "magnon_bandwidth_meV": null, "mean_spins_with_what_they_induce_μB": {"Ag": 1.0}, "chief_couplings": [{"pair": "Ag–Ag", "distance_Å": 4.8, "neighbours": 2, "spins": "half opposed", "J_meV": -0.12}, {"pair": "Ag–Ag", "distance_Å": 4.8, "neighbours": 2, "spins": "half opposed", "J_meV": -0.1}, {"pair": "Ag–Ag", "distance_Å": 5.35, "neighbours": 2, "spins": "opposed", "J_meV": -7.58}, {"pair": "Ag–Ag", "distance_Å": 7.71, "neighbours": 2, "spins": "opposed", "J_meV": -0.01}, {"pair": "Ag–Ag", "distance_Å": 9.03, "neighbours": 4, "spins": "half opposed", "J_meV": 0.01}, {"pair": "Ag–Ag", "distance_Å": 9.38, "neighbours": 4, "spins": "parallel", "J_meV": 0.01}]}, "ground_state": {"method": "r²SCAN", "program": "dft", "energy_above_hull_meV_per_atom": 58, "magnetic_order": "antiferromagnetic"}, "notes_on_the_results": {"notes": ["They are fitted to E = −Σ J e·e over pairs of unit vectors, so a positive J favours parallel spins. There are 6 couplings, out to 9.4 Å, which take in those of longer bonds. The fit has no separate term for 4 bonds within that reach, the shortest at 7.96 Å, so their couplings are either missing or taken in by others. The fit misses the energies by 0.00 meV per spin, where those energies span 15 meV per spin. Divalent silver is like divalent copper, for which KCuF₃ came out over four times too warm, and it has hardly been tested here.", "All of one atom's couplings add up to: Ag +15.2 meV. In such a sum each counts as positive where it favours this order. In the model, parallel spins lie 15 meV per spin above this order, with the structure held.", "This order isn't quite stable in the model, but cooling it in UppASD finds nothing that is lower by a thousandth of its energy.", "In a classical Monte Carlo (UppASD) it orders at 4.4 K, against 59 K in mean field. Its couplings of over a twentieth of the strongest join the spins only into chains. The Monte Carlo's figure then rests on what little holds the order together, and on the shape of the sample that was simulated, so it isn't given as a value. Whether and where the real crystal orders would also depend on quantum fluctuations and on the anisotropy, which is left out.", "Since this order isn't stable in the model, it has no magnons.", "The remaining notes are on the crystal's structure and ground state.", "Without a U, the gap in r²SCAN of a compound with moments on an open d shell can be several times too narrow."]}, "run_times": {"this_property": ["r²SCAN single point, 14 runs (spin-polarised): from 13 s (20 atoms, 60 k-points) to 49 s (40 atoms, 36 k-points) on 16 vCPUs (AMD EPYC), summing to 5.8 min.", "UppASD, classical Heisenberg Monte Carlo temperature scan with the model's ground state (4 spins and 32 couplings per cell, supercells of some thousands of spins): 23 s on 16 vCPUs (AMD EPYC).", "Together these used 1.7 vCPU-hours."]}}